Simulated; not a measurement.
{"formula": "AgInO2", "space_group": "R-3m", "property": "relaxed structure and ground state", "method": {"name": "rVV10", "program": "VASP 6.6.1", "in_general": "The crystal is relaxed with density functional theory in VASP, a plane-wave PAW code, using rVV10, a nonlocal van der Waals functional, with spin. DFT starts from a learned potential's guess (PET-MAD or PET-OMat) where that lies near the starting structure, and from the starting structure too where the guess goes far. A few collinear magnetic orders are tried wherever a moment survives, and the relaxation keeps the starting symmetry unless such an order lowers it. All this is at 0 K, for perfectly ordered crystals, without zero-point energy, spin–orbit coupling or a Hubbard U. VASP gives the energies, forces and stresses, and our own optimiser moves the atoms and the cell, with the stress corrected for the finite cutoff."}, "structure": {"cell": {"a": 3.338, "c": 19.199}, "sites": [["Ag", "3a", 0, 0, 0], ["In", "3b", 0, 0, 0.5], ["O", "6c", 0, 0, 0.1099]], "relaxed_in": "rVV10", "starting_structure": "a measured one from the Crystallography Open Database", "before_relaxation": {"space_group": "R-3m", "cell": {"a": 3.277, "c": 18.878}, "sites": [["Ag", "3a", 0, 0, 0], ["In", "3b", 0, 0, 0.5], ["O", "6c", 0, 0, 0.11]]}}, "values": {"volume_Å3_per_atom": 15.44, "density_g_per_cm3": 6.85, "formation_energy_eV_per_atom": -1.174, "band_gap_eV": 0.12, "least_direct_gap_eV": 0.8, "magnetic_order": "none"}, "measured": ["Measured at an unlisted temperature: a = 3.277 Å and c = 18.878 Å (Köhler and Jansen, Journal of Solid State Chemistry, 1987; COD 1509397). The relaxed volume is 5.5% larger. In the measured cell, the relaxed fractional coordinates put every atom within 0.01 Å of its measured place."], "notes_on_the_results": {"notes": ["Relaxed AgInO₂: space group R-3m, 4 atoms in the primitive cell, 15.44 Å³ per atom, 6.85 g/cm³", "Neighbours: Ag has 2 O at 2.11 Å (180° apart). In has 6 O at 2.21 Å [InO₆ octahedron, angles 82 to 98°]. O has 1 Ag at 2.11 Å and 3 In at 2.21 Å. The shortest Ag–Ag distance is 3.34 Å, In–In 3.34 Å and Ag–In 3.74 Å.", "Formation energy: −1.174 eV per atom, from fcc Ag (space group Fm-3m), fcc In (space group Fm-3m, not its usual form) and O₂ molecules.", "Magnetism: no moments. No lower state came from starting with parallel or opposed spins.", "Band gap (rVV10): 0.12 eV, indirect, from a point near k = (0.17, 0.42, 1) to Γ. The least direct gap is 0.80 eV, at Γ. Here k is in the reciprocal axes of the conventional cell."]}, "run_times": {"this_calculation": ["VASP, rVV10 single point, 6 runs: from 16 s (4 atoms, 200 k-points, light settings) to 56 s (8 atoms, 100 k-points, spin-polarised, light settings) on 16 vCPUs (AMD EPYC), summing to 2.7 min.", "The learned potential PET-OMat, finite-difference Hessian to precondition DFT's relaxation, 2 runs (4 atoms): 7 to 8 s each on 4 vCPUs (AMD EPYC).", "VASP, rVV10 relaxation, 2 runs (4 atoms, 3 steps): 61 s (432 k-points) and 83 s (196 k-points) on 16 vCPUs (AMD EPYC).", "VASP, rVV10 single point with band energies (4 atoms, 432 k-points, bands at 247 k-points): 47 s on 16 vCPUs (AMD EPYC).", "Together these used 95 vCPU-minutes."]}}